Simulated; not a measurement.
{"formula": "YScO3", "space_group": "P6_3cm", "property": "point defect", "of": {"defect": "Y on Sc's site"}, "method": {"name": "r²SCAN supercell at one k-point, searched from several starting structures in PBEsol, corrected for its size, and set against HSE06's band edges", "program": "VASP 6.6.1, with our DFT code for the band edges and the permittivity, and pydefect 0.10.1 for the correction"}, "notes": ["Charges from +2 to −2 were calculated, in a supercell of 90 atoms whose images lie 10.7 Å apart. There, at one mean-value k-point, away from Γ, VASP relaxed 17 defect structures with PBEsol, and then, with r²SCAN, the best at each charge that the defect held. A relaxation stops, often at its first step in the second functional, once it is predicted to gain under 4 meV more in the first or 8 meV in the second, and that gain is counted. One that runs out of steps may have up to 50 meV left. The size correction (after Kumagai and Oba) uses a static permittivity of 13.2 to 19.0 by axis.", "O₂ is taken as no richer than at 1000 K and 1 bar, and all else is at 0 K.", "An electron that might trap itself beside it wasn't sought. This Y has its usual valence at a charge of 0, so at −2 the last electrons may be trapped on the host's atoms beside it. Only the nearest neighbours are listed, so longer bonds may be left out. HSE06 often makes so wide a gap too narrow, by a few tenths of an eV or, in the widest, by over 2 eV, so levels may lie further from one edge or both than is given, and one just inside the true gap may be missed. The edges' error also passes into the formation energies of charged states, and of those with a shallow or localised carrier.", "The remaining notes are on the crystal's structure and ground state.", "The gap in r²SCAN is typically 20 to 30% too narrow, by our tests."], "caution": "Some of these results are doubtful; see the notes after them.", "structure": {"cell": {"a": 6.168, "c": 12.178}, "sites": [["Y", "2a", 0, 0, 0], ["Y", "4b", "1/3", "2/3", 0.0382], ["Sc", "6c", 0.3337, 0, 0.2726], ["O", "2a", 0, 0, 0.2979], ["O", "4b", "1/3", "2/3", 0.2532], ["O", "6c", 0.3081, 0, 0.105], ["O", "6c", 0.3588, 0, 0.4392]], "relaxed_in": "r²SCAN", "starting_structure": "a calculated one from the Materials Project"}, "values": {"host_band_gap_eV": 4.88, "stable_charges": [0], "further_charges_may_be_stable": true, "transition_levels": [], "formation_energy_with_fermi_level_at_valence_band_top_eV": {"0": 0.42}, "formation_energy_with_fermi_level_in_mid_gap_eV": 0.42, "growth_for_these_energies": {"favours_the_defect": "most", "chemical_potentials_from_elements_at_0_K_eV": {"Y": -0.05, "Sc": 0.0}, "in_equilibrium_with": ["the phases into which the crystal would decompose, in its place", "solid Sc₂O₃ from the Materials Project", "solid Y₃ScO₆ (structure by analogy)"]}}, "ground_state": {"method": "r²SCAN", "program": "our DFT code", "energy_above_hull_meV_per_atom": 24, "magnetic_order": "none"}, "notes_on_the_results": {"notes": ["Aligned by the mean electrostatic potential, HSE06's valence-band top lies 0.72 eV below r²SCAN's, and its conduction-band bottom 0.50 eV above r²SCAN's, whose gap is 3.66 eV with the supercell's settings. Unless it is said below, a deep level stays put while those edges move, so its depth changes by that edge's shift.", "It isn't clear whether one of its orbitals shifts with a band edge from r²SCAN to HSE06, which leaves its level (−1/−2) unsettled.", "At a charge of 0, it has 5 O at 2.15 to 2.19 Å, where Sc had 5 O at 2.03 to 2.08 Å. At a charge of −1, with one unpaired electron and 86% of the atoms' spin on seven Sc and one Y, it has 5 O at 2.16 to 2.21 Å, where Sc had 5 O at 2.03 to 2.08 Å. At a charge of −2, it has 5 O at 2.16 to 2.19 Å, where Sc had 5 O at 2.03 to 2.08 Å. At a charge of +1 the defect has the localised hole. It is shared by two O, which close from 2.81 to 2.52 Å and hold 50% and 24% of its orbital.", "At a charge of +2 it or the atoms near it can rearrange, but the best such structure that was found misses being stable by 0.59 eV where it comes nearest: it has 5 O at 2.04 to 2.25 Å, where Sc had 5 O at 2.03 to 2.08 Å, and lies 0.5 Å off the site, and one O atom has moved 1.1 Å off its site, and two O have formed a bond of 1.52 Å.", "These energies put the crystal 24 meV per atom above its competing phases of other formulas, which is within the functional's error, so it is taken as level with them, which narrows the chemical potentials' range or fixes them.", "The following capture's numbers are only for information, and aren't settled, since the energy of one of its two charges isn't. At a charge of +1 the defect can capture an electron from the conduction-band bottom, which frees 4.35 eV. The atoms then move, by 2.4 amu^½ Å in mass-weighted distance, and give 1.14 eV to phonons, so the emission peaks at 3.21 eV. Of that relaxation, 0.30 eV is the correction for the cell's size, mostly for the ions' polarisation beyond it. The motion and its forces are only those within the cell. By the forces that set off that motion, the phonons' mean energy is 56 meV, and so the Huang–Rhys factor is 20. That makes the band 0.60 eV wide at half its height in the cold, and 0.67 eV at 300 K. The two states' parabolas cross 2.3 eV up, which is the classical barrier to capture without light. Any error in HSE06's gap passes into these energies.", "At a charge of −2, but for the move of the conduction-band bottom to HSE06's, electrons are bound hardly more deeply than in the perfect crystal, if at all, and may lie on the host. So that charge isn't counted. At a charge of −1, but for the move of the conduction-band bottom to HSE06's, electrons are bound hardly more deeply than in the perfect crystal, if at all, and may lie on the host. So that charge isn't counted. A hole traps itself beside it by 0.53 eV, and in the perfect crystal by 0.38 eV, so the defect hardly binds it, and the energy and levels at a charge of +1 aren't counted. Whether a charge more negative than 0 is stable isn't known, since that turns on an energy that this method can't give.", "These numbers aren't settled, and are only for information. With the Fermi level at the valence-band top, the formation energy came out at 0.48 eV at a charge of +2, −0.11 eV at +1, 5.03 eV at −1 and 9.87 eV at −2. A localised carrier's energy is from an orbital of the distorted cell without it, and moves with its band edge from r²SCAN to HSE06. Counted from the valence-band top, the runs put the level (+1/0) at 0.53 eV, the level (0/−1) at 4.61 eV and the level (−1/−2) at 4.84 eV.", "The remaining notes are on the crystal's structure and ground state.", "Another structure of this formula, one from the Materials Project in space group Pnma, lies 9 meV per atom below the crystal."], "on_the_method": {"known_error": "This sort of defect wasn't checked systematically, but donors' levels deeper than 0.1 eV were 0.4 eV from measured ones on average, and anion vacancies' 0.6 eV; formation energies were 0.5 eV off for Schottky and Frenkel pairs, nearly all in halides, and a like calculation of neutral oxygen vacancies was 0.8 eV off."}}, "run_times": {"this_property": ["Our DFT code, r²SCAN single point (30 atoms, 32 k-points): 16 s on 4 vCPUs (AMD EPYC).", "Our DFT code, HSE06 single point with band energies (30 atoms, 18 k-points, bands at 1 k-point): 80 s on 16 vCPUs (AMD EPYC).", "Our DFT code, r²SCAN single point with band energies (30 atoms, 75 k-points, bands at 4 k-points): 20 s on 4 vCPUs (AMD EPYC).", "Our DFT code, r²SCAN DFPT Γ-point phonons, permittivity and Born charges with their ground state (30 atoms, 32 k-points, further k-points of its own for the field's response): 98 s on 16 vCPUs (AMD EPYC).", "pydefect, finite-size charge corrections, 21 runs: 2 to 5 s each on 4 vCPUs (AMD EPYC), summing to 59 s.", "Its runs, timed or not, include those on the perfect crystal, and any on an element, but not those behind its hull of competing phases."]}}